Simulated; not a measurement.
{"formula": "Cs2PtC2", "space_group": "P-3m1", "property": "band gap", "method": {"name": "HSE06, without phonons or spin–orbit coupling, but for the values that name the coupling", "program": "dft", "known_error": "In our tests on nine compounds of Pd, Pt or Ir without moments, none an oxide, fluoride or chloride, HSE06 missed the measured gap by 0.3 eV on average, either way."}, "notes": ["The change that spin–orbit coupling makes to the gap is from HSE06 made self-consistent with it."], "values": {"band_gap_eV": 1.93, "gap_type": "indirect", "valence_top_at": "L", "conduction_bottom_at": "A", "least_direct_gap_eV": 2.0, "least_direct_gap_at": "L", "band_gap_with_spin_orbit_eV": 1.53, "least_direct_gap_with_spin_orbit_eV": 1.58}, "structure": {"cell": {"a": 5.69, "c": 5.216}, "sites": [["Cs", "2d", "1/3", "2/3", 0.2757], ["Pt", "1a", 0, 0, 0], ["C", "2c", 0, 0, 0.3786]], "relaxed_in": "r²SCAN", "starting_structure": "a measured one from the Crystallography Open Database"}, "ground_state": {"method": "r²SCAN", "program": "dft", "energy_above_hull_meV_per_atom": 0, "band_gap_eV": 1.36, "band_gap_with_spin_orbit_eV": 0.95, "magnetic_order": "none"}, "run_times": {"this_property": ["HSE06 single point with band energies, 2 runs (5 atoms): 12 s (36 k-points, bands at 1 k-point) and 15 s (5×5×5 k-mesh, bands at 9 k-points) on 16 vCPUs.", "HSE06+SOC single point with band energies (5 atoms, 36 k-points, bands at 1 k-point): 34 s on 16 vCPUs (Intel Xeon).", "Together these used 16 vCPU-minutes."]}}